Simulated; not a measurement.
{"formula": "Tl2BaO2", "space_group": "R-3m", "property": "refractive index and optical absorption", "method": {"name": "r²SCAN+rVV10 by independent particles, moved to HSE06's gap, without excitons, local fields, phonons or spin–orbit coupling", "program": "dft", "known_error": "In our tests on 54 crystals with direct gaps over 1.2 eV, it missed the refractive index measured below the gap by 3% on average, while Abbe numbers were about a quarter too high, and absorption near the edge was often only half the measured."}, "notes": ["Local fields would lower the index and the absorption most for light polarised perpendicular to its layers. In our tests on four layered semiconductors, that index less the one within the layers was 0.2 to 0.6 too high, so a large birefringence may be half the real one, and a small one many times too small or of the wrong sign. If p, d or f levels of Tl form a band edge, spin–orbit coupling mixes them, which can shrink the spread between polarisations.", "The onsets share the error of HSE06's gap. In our tests on 150 semiconductors to which it gave 1 to 4 eV, HSE06 missed the measured gap by 0.3 eV on average, and was up to about 1 eV too narrow in ionic ones.", "The remaining notes are on the crystal's structure and ground state.", "The gap in r²SCAN+rVV10 is typically 20 to 30% too narrow, by our tests."], "caution": "Some of these results are doubtful; see the notes after them.", "values": {"refractive_index_at_long_wavelengths": 2.56, "electronic_permittivity": 6.53, "refractive_index_at_589_nm": 2.82, "refractive_index_at_589_nm_by_polarisation": {"across c": 2.79, "along c": 2.87}, "birefringence_at_long_wavelengths": 0.049, "birefringence_at_589_nm": 0.083, "abbe_number": null, "onset_of_direct_absorption_at_1_per_μm_eV": 2.68, "onset_above_band_gap_eV": 0.31, "onset_of_direct_absorption_at_10_per_μm_eV": 3.09, "direct_absorption_at_589_nm_per_μm": 0, "efficiency_of_an_ideal_solar_cell_0.5_μm_thick_by_direct_absorption_percent": 8.5}, "structure": {"cell": {"a": 3.747, "c": 27.433}, "sites": [["Tl", "6c", 0, 0, 0.2227], ["Ba", "3a", 0, 0, 0], ["O", "6c", 0, 0, 0.3905]], "relaxed_in": "r²SCAN+rVV10", "starting_structure": "a calculated one from the Alexandria database"}, "ground_state": {"method": "r²SCAN+rVV10", "program": "dft", "energy_above_hull_meV_per_atom": 28, "magnetic_order": "none"}, "notes_on_the_results": {"notes": ["Every transition is moved up by 0.53 eV, which makes the least direct gap 2.58 eV, as in HSE06. The band gap in HSE06 is 2.37 eV, and without phonons nothing is absorbed between the two.", "The transition across r²SCAN+rVV10's least direct gap, at Γ, is allowed: its Kane energy 2|p|²/m is 2.66 eV, as a mean over polarisations (0.00 across c and 8.0 along c).", "Some polarisation reaches 1 per μm at 2.60 eV, and at 2.73 eV all of them do, a spread of 0.14 eV. By axis, it is first reached at 2.73 eV across c and 2.60 eV along c.", "Up to 10 eV, the mean ε₂, smoothed by 0.1 eV, has peaks of 14 at 3.9 eV and 4.1 at 7.9 eV.", "The mean index rises by 0.2996 from 656 to 486 nm, for an Abbe number of 6.1, which doesn't count, since the crystal absorbs at or near those wavelengths.", "Sunlight (AM1.5G) offers 7.9 mA/cm² above the band gap of 2.37 eV, of which a film 500 nm thick on a mirror, with no reflection at its front, absorbs 4.5 by direct transitions. With only the radiative loss of a perfect absorber with that gap, a film's efficiency would be 8.5%.", "Spin–orbit coupling, which is left out, narrows the least direct gap by 0.09 eV, and may move the onsets by as much."]}, "run_times": {"this_property": ["HSE06 single point with band energies (5 atoms, 100 k-points, bands at 5 k-points): 8 s on 16 vCPUs (Intel Xeon).", "r²SCAN+rVV10 single point with independent-particle optics (5 atoms, 169 k-points, 51 bands, k·p interpolation between the k-points): 18 s on 4 vCPUs (AMD EPYC).", "r²SCAN+rVV10 single point with independent-particle optics (5 atoms, 169 k-points, 1 k-point for the optics, 15 empty bands): 11 s on 4 vCPUs (AMD EPYC).", "Together these used 4.1 vCPU-minutes."]}}